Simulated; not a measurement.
{"formula": "Rb2Cu3F8", "space_group": "C2/m", "property": "orbital make-up of the electronic states", "method": {"name": "r²SCAN+U (U = 3 eV on Cu), with Löwdin's projections of the states", "program": "our DFT code", "known_error": "In our tests on eleven compounds of Cr to Ni, VASP's U, which acts on other orbitals than our DFT code's, gave the d states 1 to 9 points more of the valence edge, in one made the lowest empty state another band's, and moved the d states' centre up by up to 0.4 eV and the anion's p down by up to 0.6 in the five where those were compared, while another choice of orbitals often changes a share by 10 to 60% of itself."}, "notes": ["Our DFT code projects the states on free atoms' orbitals, made orthogonal by Löwdin's method, and our own script averages over energy, so counts and shares are approximate.", "A shell's centre is the mean energy of the middle 80% of its filled states, over all its element's atoms, and its marks are the means around their 10% and 90% points. Its count includes its share of the bonds, so a formally empty shell has one too.", "What a shell has below the lowest energy that is counted, as in the 2s bands of N, O and F, is left out, so its count can be short.", "Energies are from the valence-band top, and states are counted down to −12 eV, or −17 for Rb 4p. A shell may have gaps between its marks, so its centre is a mean and needn't be a level. Weight in a distant band can pull a mark far out, and the centre too.", "The U lowers the filled states of the shell that it acts on and raises the empty ones, so these figures depend on its size.", "The shares of the highest filled and the lowest empty state are means over any states that are degenerate with them. Those within 0.3 eV can differ, since a flatter band nearby can outweigh that state.", "The rest of the states lies in shells that aren't named, such as most elements' outer s, or in no orbital, as between the atoms. Most metals' empty p shells aren't projected on, so their neighbours' counts and shares take in part of that weight.", "These states are calculated without spin–orbit coupling, which would split Rb 4p.", "The remaining notes are on the crystal's structure and ground state.", "In our tests on five chlorides and bromides, the gap in r²SCAN with a U was up to 1.5 eV too narrow. We have tested no fluoride, whose gap may be several eV too narrow.", "r²SCAN+U can choose the wrong magnetic order, or give one to a crystal that really has none."], "caution": "The crystal's structure or ground state is in some doubt; see the notes after the results.", "structure": {"cell": {"a": 12.28, "b": 5.911, "c": 6.072, "beta": 105.91}, "sites": [["Rb", "4i", 0.2818, 0, 0.8269], ["Cu", "2a", 0, 0, 0], ["Cu", "4h", 0, 0.2506, 0.5], ["F", "4i", 0.0955, 0, 0.4467], ["F", "4i", 0.3986, 0, 0.5114], ["F", "8j", 0.078, 0.221, 0.876]], "relaxed_in": "r²SCAN+U (U = 3 eV on Cu)", "starting_structure": "a calculated one from the Alexandria database"}, "values": {"filled_shells": {"Rb 4p": {"electrons_per_atom": 6.0, "centre_eV": -8.08, "lower_mark_eV": -8.3, "upper_mark_eV": -7.7}, "Cu 3d": {"electrons_per_atom": 9.1, "centre_eV": -2.9, "lower_mark_eV": -5.2, "upper_mark_eV": -0.9}, "F 2p": {"electrons_per_atom": 5.7, "centre_eV": -2.77, "lower_mark_eV": -4.8, "upper_mark_eV": -1.0}}, "shares_within_0.3_eV_of_the_valence_band_top_percent": {"F 2p": 52, "Cu 3d": 45, "the rest": 2}, "shares_within_0.3_eV_of_the_conduction_band_bottom_percent": {"Cu 3d": 81, "F 2p": 17, "the rest": 3}, "shares_of_the_highest_filled_state_percent": {"F 2p": 57, "Cu 3d": 41, "the rest": 1}, "shares_of_the_lowest_empty_state_percent": {"Cu 3d": 82, "F 2p": 15, "the rest": 3}, "other_spins_edge_below_the_valence_band_top_eV": 0.0, "other_spins_edge_above_the_conduction_band_bottom_eV": 2.34, "top_and_bottom_have_opposite_spins": true}, "ground_state": {"method": "r²SCAN+U", "program": "our DFT code", "energy_above_hull_meV_per_atom": 66, "magnetic_order": "ferromagnetic", "kind_of_order_is_decided_in_this_method": false}, "notes_on_the_results": {"notes": ["The highest energy at which Rb 4p holds most of the states is −7.91 eV, and the next band begins 1.45 eV above that.", "The remaining notes are on the crystal's structure and ground state.", "The magnetic order is undecided, since the lowest states are too close to rank with confidence.", "The gap depends on the order: in r²SCAN+U and on the same k-points, another state, with opposed spins and no net moment, has a gap that is 0.05 eV wider.", "The electrons with a U may settle in several states, and this is the lowest that a search found in this cell."]}, "run_times": {"this_property": ["Our DFT code, r²SCAN+U single point with density of states (13 atoms, 5×5×5 k-mesh, 1,210-point k-mesh for the density of states, spin-polarised): 61 s on 16 vCPUs (Intel Xeon)."]}}